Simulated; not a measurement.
{"formula": "BaAg2F4", "space_group": "I4_1/a", "property": "infrared spectrum", "method": {"name": "r²SCAN, from the harmonic vibrations at Γ and the Born charges", "program": "dft", "known_error": "In our tests of r²SCAN on 200 measured infrared and Raman lines of 41 crystals, half of the frequencies were within 1.6% and nine in ten within 7%, soft ones worst, but no intensity was compared with a measurement."}, "notes": ["By symmetry, the optical modes are 3Ag + 4Bg + 4Eg, seen in Raman spectra alone; 6Au + 6Eu, seen in infrared spectra alone; and 6Bu, seen in neither.", "Only a few kinds of bond are examined in naming a mode's motion, so it may also stretch others.", "The lines are at their harmonic, transverse frequencies, and a negative one is imaginary. Stability away from Γ wasn't calculated. Intensities are areas, averaged over directions and for a mole of the formula as it's written. A relative one has the largest as 100, and is null where symmetry forbids the line. Brackets give the direction of the field that is absorbed. Only the main shares of the kinetic energy are given.", "The remaining notes are on the crystal's structure and ground state.", "r²SCAN puts Cu's and Ag's filled d levels too high, so such a compound's gap is typically 1 to 2 eV too narrow, and can close."], "caution": "Some of these results are doubtful; see the notes after them.", "structure": {"origin_choice": 2, "cell": {"a": 6.485, "c": 11.709}, "sites": [["Ag", "8c", 0, 0, 0], ["Ba", "4b", 0, 0.25, 0.625], ["F", "16f", 0.1575, 0.0581, 0.8067]], "relaxed_in": "r²SCAN", "starting_structure": "a calculated one from the Alexandria database"}, "values": {"infrared_active_lines": 12, "strongest_line_cm-1": 330, "its_intensity_km_per_mol": 331, "total_intensity_km_per_mol": 1251, "highest_polar_longitudinal_frequency_cm-1": 376, "lines": [{"frequency_cm-1": -8, "symmetry": "Bu", "relative_intensity": null, "raman_active": false, "kinetic_energy": "Ag 99%"}, {"frequency_cm-1": -8, "symmetry": "Au (∥ c)", "relative_intensity": 0, "raman_active": false, "kinetic_energy": "Ag 95%"}, {"frequency_cm-1": 23, "symmetry": "Eu (⊥ c)", "relative_intensity": 2, "raman_active": false, "kinetic_energy": "Ag 80%"}, {"frequency_cm-1": 49, "symmetry": "Eu (⊥ c)", "relative_intensity": 1, "raman_active": false, "kinetic_energy": "Ag 87%"}, {"frequency_cm-1": 67, "symmetry": "Bu", "relative_intensity": null, "raman_active": false, "kinetic_energy": "Ag 80%, F 20%"}, {"frequency_cm-1": 70, "symmetry": "Au (∥ c)", "relative_intensity": 0, "raman_active": false, "kinetic_energy": "Ag 61%, Ba 24%, F 15%"}, {"frequency_cm-1": 81, "symmetry": "Bu", "relative_intensity": null, "raman_active": false, "kinetic_energy": "Ag 96%"}, {"frequency_cm-1": 94, "symmetry": "Au (∥ c)", "relative_intensity": 3, "raman_active": false, "kinetic_energy": "Ag 64%, Ba 20%, F 16%"}, {"frequency_cm-1": 103, "symmetry": "Eg", "relative_intensity": null, "raman_active": true, "kinetic_energy": "Ba 89%"}, {"frequency_cm-1": 113, "symmetry": "Eu (⊥ c)", "relative_intensity": 2, "raman_active": false, "kinetic_energy": "Ag 53%, Ba 31%, F 16%"}, {"frequency_cm-1": 123, "symmetry": "Ag", "relative_intensity": null, "raman_active": true, "kinetic_energy": "F 100%", "motion": "stretches Ag–F"}, {"frequency_cm-1": 128, "symmetry": "Bg", "relative_intensity": null, "raman_active": true, "kinetic_energy": "Ba 97%"}, {"frequency_cm-1": 171, "symmetry": "Eu (⊥ c)", "relative_intensity": 100, "raman_active": false, "kinetic_energy": "F 80%, Ba 17%"}, {"frequency_cm-1": 172, "symmetry": "Eg", "relative_intensity": null, "raman_active": true, "kinetic_energy": "F 98%", "motion": "stretches Ag–F"}, {"frequency_cm-1": 172, "symmetry": "Bg", "relative_intensity": null, "raman_active": true, "kinetic_energy": "F 99%"}, {"frequency_cm-1": 175, "symmetry": "Au (∥ c)", "relative_intensity": 67, "raman_active": false, "kinetic_energy": "F 88%", "motion": "stretches Ag–F"}, {"frequency_cm-1": 182, "symmetry": "Ag", "relative_intensity": null, "raman_active": true, "kinetic_energy": "F 100%"}, {"frequency_cm-1": 189, "symmetry": "Bu", "relative_intensity": null, "raman_active": false, "kinetic_energy": "F 97%", "motion": "stretches Ag–F"}, {"frequency_cm-1": 201, "symmetry": "Eg", "relative_intensity": null, "raman_active": true, "kinetic_energy": "F 91%"}, {"frequency_cm-1": 207, "symmetry": "Au (∥ c)", "relative_intensity": 66, "raman_active": false, "kinetic_energy": "F 84%, Ba 15%"}, {"frequency_cm-1": 216, "symmetry": "Eu (⊥ c)", "relative_intensity": 32, "raman_active": false, "kinetic_energy": "F 93%"}, {"frequency_cm-1": 224, "symmetry": "Bg", "relative_intensity": null, "raman_active": true, "kinetic_energy": "F 98%"}, {"frequency_cm-1": 279, "symmetry": "Eg", "relative_intensity": null, "raman_active": true, "kinetic_energy": "F 100%", "motion": "stretches Ag–F"}, {"frequency_cm-1": 286, "symmetry": "Bu", "relative_intensity": null, "raman_active": false, "kinetic_energy": "F 99%"}, {"frequency_cm-1": 322, "symmetry": "Ag", "relative_intensity": null, "raman_active": true, "kinetic_energy": "F 100%", "motion": "stretches Ag–F"}, {"frequency_cm-1": 330, "symmetry": "Eu (⊥ c)", "relative_intensity": 100, "raman_active": false, "kinetic_energy": "F 76%, Ag 24%", "motion": "stretches Ag–F"}, {"frequency_cm-1": 335, "symmetry": "Bg", "relative_intensity": null, "raman_active": true, "kinetic_energy": "F 100%", "motion": "stretches Ag–F"}, {"frequency_cm-1": 338, "symmetry": "Au (∥ c)", "relative_intensity": 6, "raman_active": false, "kinetic_energy": "F 78%, Ag 22%", "motion": "stretches Ag–F"}, {"frequency_cm-1": 347, "symmetry": "Bu", "relative_intensity": null, "raman_active": false, "kinetic_energy": "F 79%, Ag 21%", "motion": "stretches Ag–F"}]}, "ground_state": {"method": "r²SCAN", "program": "dft", "energy_above_hull_meV_per_atom": 46, "magnetic_order": "none"}, "notes_on_the_results": {"notes": ["The second strongest line, at 171 cm⁻¹, is 100% as strong as the strongest, so a small error could make them change places.", "The Born charges, as means over directions and each element's atoms, are 1.19 for Ag, 2.71 for Ba and −1.28 for F. A line's dipole needn't follow from the mean Born charges, since their principal values run from 0.66 to 1.56 for Ag.", "The lowest vibration at Γ, at 8i cm⁻¹, is too near zero to tell whether the crystal would distort."]}, "run_times": {"this_property": ["r²SCAN DFPT Γ-point phonons, permittivity and Born charges with their ground state (14 atoms, 75 k-points, further k-points of its own for the field's response): 49 s on 16 vCPUs (AMD EPYC)."]}}